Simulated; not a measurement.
{"formula": "C14H9Cu2N5S2", "space_group": "P2_1", "property": "effective masses", "method": {"name": "r²SCAN+rVV10 without spin–orbit coupling or phonons, as the bare bands' conductivity masses, averaged over each edge's carriers at 300 K", "program": "The DFT code and BoltzTraP2 26.3.1"}, "notes": ["The layers lie in the ab plane.", "A carrier's mass is the harmonic mean over directions.", "The distance to the next band is the least at one k-point, among the states within 0.1 eV of the edge.", "Coordinates of k are in the reciprocal axes of the conventional cell.", "The remaining notes are on the crystal's structure and ground state.", "r²SCAN+rVV10 puts Cu's and Ag's filled d levels too high, so such a compound's gap is typically 0.6 to 1.1 eV too narrow, and can close."], "caution": "Some of these results are doubtful; see the notes after them.", "values": {"electron_mass_mₑ": 4.3, "electron_masses_by_direction_mₑ": {"along b": 1.9, "along a": 6.9, "normal to the ab plane": 38}, "electron_mass_within_layers_mₑ": 3.0, "electron_density_of_states_mass_mₑ": 4.6, "effective_density_of_conduction_states_at_300_K_per_cm3": 2.5e+20, "conduction_bottom_at": "Γ", "distance_to_the_next_conduction_band_eV": 0.01, "hole_mass_mₑ": 2.4, "hole_masses_by_direction_mₑ": {"at 2° from a": 0.93, "at 2° from the normal to the ab plane": 10, "along b": 13}, "hole_mass_within_layers_mₑ": 1.7, "hole_density_of_states_mass_mₑ": 3.6, "effective_density_of_valence_states_at_300_K_per_cm3": 1.7e+20, "valence_top_at": "zone-boundary point k = (0.5, 0, 0)", "distance_to_the_next_valence_band_eV": 0.0}, "structure": {"cell": {"a": 5.855, "b": 13.924, "c": 8.477, "beta": 94.64}, "sites": [["Cu", "2a", 0.0164, 0, 0.1201], ["Cu", "2a", 0.3069, 0.737, 0.9309], ["C", "2a", 0.0067, 0.7792, 0.6485], ["C", "2a", 0.0274, 0.2736, 0.5174], ["C", "2a", 0.1252, 0.0248, 0.457], ["C", "2a", 0.1512, 0.3286, 0.2669], ["C", "2a", 0.2083, 0.1794, 0.9544], ["C", "2a", 0.2127, 0.3156, 0.604], ["C", "2a", 0.2475, 0.0511, 0.5968], ["C", "2a", 0.2827, 0.692, 0.5691], ["C", "2a", 0.336, 0.3713, 0.3523], ["C", "2a", 0.3663, 0.3653, 0.5181], ["C", "2a", 0.388, 0.0985, 0.3085], ["C", "2a", 0.4434, 0.1063, 0.5908], ["C", "2a", 0.4769, 0.4347, 0.9476], ["C", "2a", 0.4836, 0.6318, 0.5567], ["N", "2a", 0.15, 0.7188, 0.437], ["N", "2a", 0.1942, 0.0476, 0.314], ["N", "2a", 0.2026, 0.7284, 0.6997], ["N", "2a", 0.2883, 0.4569, 0.9069], ["N", "2a", 0.4, 0.2047, 0.9716], ["H", "2a", -0.0328, 0.9843, 0.4571], ["H", "2a", 0.1352, 0.3323, 0.1391], ["H", "2a", 0.1632, 0.6954, 0.3244], ["H", "2a", 0.1873, 0.0295, 0.709], ["H", "2a", 0.2364, 0.3103, 0.7314], ["H", "2a", 0.4625, 0.4086, 0.2887], ["H", "2a", 0.4429, 0.1135, 0.1926], ["H", "2a", 0.5137, 0.3993, 0.5807], ["H", "2a", 0.4661, 0.6296, 0.2993], ["S", "2a", 0.056, 0.6393, 0.0611], ["S", "2a", 0.2603, 0.903, 0.9908]], "relaxed_in": "r²SCAN+rVV10", "starting_structure": "a measured one from the Crystallography Open Database"}, "ground_state": {"method": "r²SCAN+rVV10", "program": "dft", "energy_above_hull_meV_per_atom": 214, "magnetic_order": "none"}, "notes_on_the_results": {"notes": ["The gap of these bands, 1.30 eV, is well under HSE06's with spin–orbit coupling, 2.36, so their edges may be other states than the real ones, or have other shapes.", "The remaining notes are on the crystal's structure and ground state.", "Its volume ends 5% smaller than in the measured structure from which it began. The calculation leaves out thermal and zero-point expansion."], "on_the_method": {"known_error": "We have no test on bands as narrow as its electrons', whose masses depend strongly on the functional, and whose real carriers often hop as small polarons."}}, "run_times": {"this_property": ["r²SCAN+rVV10 single point with band energies, 5 runs (64 atoms, 18 k-points): from 43 s (bands at 32 k-points) to 4.5 min (bands at 320 k-points) on 16 vCPUs (AMD EPYC), summing to 14 min.", "BoltzTraP2, band interpolation and Boltzmann transport (64 atoms, 8 bands, 461 irreducible k-points): 4 s on 4 vCPUs (Intel Xeon).", "Together these used 3.7 vCPU-hours."]}}